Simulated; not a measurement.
{"formula": "LaPO4", "space_group": "P6_222", "property": "Raman spectrum", "method": {"name": "harmonic modes at Γ, from force constants, Born charges and Raman tensors by perturbation theory in r²SCAN, with Placzek's formula for a powder's areas at 532 nm and 300 K, off resonance", "program": "The DFT code, with our own scripts for the modes, their symmetries and their areas", "known_error": "In our tests on 40 insulators, half of 110 measured Raman lines were met within 1.4%, and nine in ten within 7%; the line of largest area was the one that is measured strongest in 8 of 10 crystals (whose spectra we took from memory), and no efficiency was set against a measured one."}, "notes": ["Strongest means of largest area. Widths aren't calculated, and a narrow line may stand taller.", "Only a few kinds of bond are examined in naming a mode's motion, so it may also stretch others.", "Stability away from Γ wasn't calculated.", "The remaining notes are on the crystal's structure and ground state.", "A real form can lie above another if it is made at high pressure or temperature. DFT can also misrank two forms, as r²SCAN puts rutile above anatase, and hcp Co above bcc.", "The gap in r²SCAN is typically 20 to 30% too narrow, by our tests."], "caution": "Some of these results are doubtful; see the notes after them.", "values": {"lines_allowed_by_symmetry": 20, "strongest_line_cm-1": 978, "strongest_line_percent_of_area": 23, "strongest_line_efficiency_1e-9_per_cm_per_sr": 41, "total_efficiency_1e-9_per_cm_per_sr": 180, "lines": [{"frequency_cm-1": 110, "symmetry": "E2", "area_percent_of_strongest": "<1", "kinetic_energy_and_motion": "La 81%"}, {"frequency_cm-1": 121, "symmetry": "E1", "area_percent_of_strongest": 12, "kinetic_energy_and_motion": "La 78%"}, {"frequency_cm-1": 148, "symmetry": "E1", "area_percent_of_strongest": 6, "kinetic_energy_and_motion": "O 52%, La 28%, P 19%; shifts PO₄ groups"}, {"frequency_cm-1": 182, "symmetry": "E2", "area_percent_of_strongest": 11, "kinetic_energy_and_motion": "O 93%; turns PO₄ groups"}, {"frequency_cm-1": 184, "symmetry": "E1", "area_percent_of_strongest": 18, "kinetic_energy_and_motion": "O 97%; turns PO₄ groups"}, {"frequency_cm-1": 211, "symmetry": "E1", "area_percent_of_strongest": 47, "kinetic_energy_and_motion": "O 72%; stretches La–O"}, {"frequency_cm-1": 221, "symmetry": "E2", "area_percent_of_strongest": "<1", "kinetic_energy_and_motion": "O 69%, P 18%; shifts PO₄ groups"}, {"frequency_cm-1": 233, "symmetry": "E1", "area_percent_of_strongest": 8, "kinetic_energy_and_motion": "O 74%, La 16%; stretches La–O"}, {"frequency_cm-1": 367, "symmetry": "E2", "area_percent_of_strongest": 4, "kinetic_energy_and_motion": "O 100%; bends PO₄ groups"}, {"frequency_cm-1": 407, "symmetry": "A1", "area_percent_of_strongest": 12, "kinetic_energy_and_motion": "O 100%; bends PO₄ groups"}, {"frequency_cm-1": 451, "symmetry": "A1", "area_percent_of_strongest": 81, "kinetic_energy_and_motion": "O 100%; bends PO₄ groups"}, {"frequency_cm-1": 494, "symmetry": "E2", "area_percent_of_strongest": 21, "kinetic_energy_and_motion": "O 100%; bends PO₄ groups"}, {"frequency_cm-1": 520, "symmetry": "E1", "area_percent_of_strongest": "<1", "kinetic_energy_and_motion": "O 74%, P 26%; bends PO₄ groups"}, {"frequency_cm-1": 570, "symmetry": "E1", "area_percent_of_strongest": 5, "kinetic_energy_and_motion": "O 76%, P 23%; bends PO₄ groups"}, {"frequency_cm-1": 619, "symmetry": "E2", "area_percent_of_strongest": 6, "kinetic_energy_and_motion": "O 69%, P 30%; bends PO₄ groups"}, {"frequency_cm-1": 967, "symmetry": "E2", "area_percent_of_strongest": 12, "kinetic_energy_and_motion": "O 100%; stretches P–O symmetrically"}, {"frequency_cm-1": 978, "symmetry": "A1", "area_percent_of_strongest": 100, "kinetic_energy_and_motion": "O 100%; stretches P–O symmetrically"}, {"frequency_cm-1": 993, "symmetry": "E1", "area_percent_of_strongest": "<1", "kinetic_energy_and_motion": "O 57%, P 43%; stretches P–O antisymmetrically"}, {"frequency_cm-1": 1032, "symmetry": "E1", "area_percent_of_strongest": "<1", "kinetic_energy_and_motion": "O 59%, P 41%; stretches P–O antisymmetrically"}, {"frequency_cm-1": 1086, "symmetry": "E2", "area_percent_of_strongest": 85, "kinetic_energy_and_motion": "O 58%, P 42%; stretches P–O antisymmetrically"}], "optical_modes_by_where_symmetry_allows_them": {"Raman": "3A1 + 8E2", "infrared": "4A2", "Raman and infrared": "9E1", "neither Raman nor infrared": "5B1 + 5B2"}, "mean_electronic_permittivity": 2.79}, "structure": {"cell": {"a": 7.239, "c": 6.464}, "sites": [["La", "3c", 0.5, 0, 0], ["P", "3d", 0.5, 0, 0.5], ["O", "12k", 0.136, 0.4477, 0.3121]], "relaxed_in": "r²SCAN", "starting_structure": "a calculated one from the Materials Project"}, "ground_state": {"method": "r²SCAN", "program": "dft", "energy_above_hull_meV_per_atom": 36, "magnetic_order": "none"}, "notes_on_the_results": {"notes": ["The line at 1086 cm⁻¹ is 85% as strong as the strongest, so a small error could make them change places.", "In the vibration at 978 cm⁻¹, with the largest move of an atom taken as 0.1 Å, the first-order changes of length include +0.10 Å for P–O (1.54 Å long) and −0.08 to −0.01 Å for La–O (2.47 to 2.60 Å long, and changing most at 2.47).", "Polar modes are given at their transverse frequencies, with only the Raman area that is scattered within about 15 cm⁻¹ of those. Their longitudinal and oblique waves scatter at other frequencies, up to 1139 cm⁻¹, and are left out of the lines, the total and the shares.", "The remaining notes are on the crystal's structure and ground state.", "The crystal lies 36 meV per atom above another structure of this formula, a measured one (COD 9001647) in space group P2_1/c."]}, "run_times": {"this_property": ["r²SCAN DFPT Γ-point phonons, permittivity and Born charges with their ground state (18 atoms, 4×4×4 k-mesh, further k-points of its own for the field's response): 51 s on 16 vCPUs (AMD EPYC).", "r²SCAN DFPT Raman tensors and χ⁽²⁾ with their ground state (18 atoms, 3×3×3 k-mesh, further k-points of its own for the field's response): 56 s on 16 vCPUs (Intel Xeon).", "Together these used 29 vCPU-minutes."]}}